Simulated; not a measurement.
{"series": "Al(CH3)2* + TiF4* → Al(CH3)2F* + TiF3*, on the clean faces of conductors", "what_changes": "the face", "about": "These values are gathered from the members' own records, and the series may have further members that aren't given here. A pair of members is compared in the methods that have both. The methods disagree on it if two put it in opposite orders, each by more than any stated margin, and it's otherwise too close to tell if one is within that margin. Signs are counted likewise. A percentage is null where the mean size is within the margin. Agreement between methods doesn't show that they're right.", "quantities": [{"quantity": "the reaction's energy, in eV", "methods_and_checks": ["Plane-wave PAW DFT. rev-vdW-DF2 made the structures and vibrations, from starts that learned potentials proposed, and r²SCAN+rVV10, optB88-vdW and RPBE are single points on those structures. optB88-vdW is close kin to rev-vdW-DF2, so their agreement shows little, and RPBE has no dispersion, so it binds large fragments too weakly. A star marks what is adsorbed. Each fragment is alone in its cell on a clean face, where a film that grows is crowded and rough. Energies are electronic, with no zero-point energy unless they say so. Against 9 binding energies of H, O and small molecules on Ru, Rh and Ir, derived from measurements, the mean absolute error was 0.33 eV (29% of the mean size) in rev-vdW-DF2, 0.49 (43%) in r²SCAN+rVV10, 0.33 (29%) in optB88-vdW and 0.29 (25%) in RPBE. In rev-vdW-DF2, all of them were too strong. RPBE's error is mostly that of NH₃ and two alkanes, which it binds too weakly or not at all. In rev-vdW-DF2, 7 differences between them of over 0.2 eV (0.61 on average) were 25% off, and 100% had the right sign. So rev-vdW-DF2 missed our pass mark (0.2 eV and 25%, with differences under 50% off and 85% right in sign). Trends between faces are barely tested. No measured case had a halogen, a precursor or a large ligand, or was on Mo or a compound. In all 26 whole reactions that were checked against tabulated enthalpies (of metal halides, carbonyls and RuO₄), all four methods put the way from the gaseous precursor to the film too far uphill, by a mean 1.6 to 1.9 eV a molecule (47% to 57% of the mean size). Their spread doesn't show this error, and how it's shared among the steps is unknown."], "members": [{"member": "Al₃Ti(110)", "note": "TiF3* has a moment in r²SCAN+rVV10 that differs from rev-vdW-DF2's by over 2 μB, so that energy may include the slab's own magnetism.", "rev-vdW-DF2": 0.45, "r²SCAN+rVV10": 0.33, "optB88-vdW": 0.46, "RPBE": 0.42}, {"member": "γ-TiAl(110)", "note": "TiF3* has a moment, but r²SCAN+rVV10 would make the whole slab a magnet. So that method ran without spin, and its energy includes rev-vdW-DF2's change with spin, of -0.01 eV. TiF3* has a moment in RPBE that differs from rev-vdW-DF2's by over 2 μB, so that energy may include the slab's own magnetism.", "rev-vdW-DF2": 0.28, "r²SCAN+rVV10": 0.27, "optB88-vdW": 0.29, "RPBE": 0.22}], "agreement": {"margin": 0.05, "all methods but RPBE": {"on_each_member's_sign": {"agree": 2, "disagree": 0}, "on_each_pair's_order": {"agree": 1, "disagree": 0}}, "all methods": {"on_each_member's_sign": {"agree": 2, "disagree": 0}, "on_each_pair's_order": {"agree": 1, "disagree": 0}}, "r²SCAN+rVV10 against rev-vdW-DF2": {"on_each_member's_sign": {"agree": 2, "disagree": 0}, "on_each_pair's_order": {"agree": 1, "disagree": 0}, "mean_difference": -0.065, "mean_absolute_difference_as_percent_of_the_mean_size": 17.8, "mean_absolute_difference_in_changes_between_members_as_percent_of_their_mean_size": 64.7}, "optB88-vdW against rev-vdW-DF2": {"on_each_member's_sign": {"agree": 2, "disagree": 0}, "on_each_pair's_order": {"agree": 1, "disagree": 0}, "mean_difference": 0.01, "mean_absolute_difference_as_percent_of_the_mean_size": 2.7, "mean_absolute_difference_in_changes_between_members_as_percent_of_their_mean_size": 0.0}, "RPBE against rev-vdW-DF2": {"on_each_member's_sign": {"agree": 2, "disagree": 0}, "on_each_pair's_order": {"agree": 1, "disagree": 0}, "mean_difference": -0.045, "mean_absolute_difference_as_percent_of_the_mean_size": 12.3, "mean_absolute_difference_in_changes_between_members_as_percent_of_their_mean_size": 17.6}}}, {"quantity": "the barrier, as the rise from the reactants to the highest of them, the top and the products, in eV", "methods_and_checks": ["Plane-wave PAW DFT. rev-vdW-DF2 made the structures and vibrations, from starts that learned potentials proposed, and r²SCAN+rVV10, optB88-vdW and RPBE are single points on those structures. optB88-vdW is close kin to rev-vdW-DF2, so their agreement shows little, and RPBE has no dispersion, so it binds large fragments too weakly. A star marks what is adsorbed. Each fragment is alone in its cell on a clean face, where a film that grows is crowded and rough. Energies are electronic, with no zero-point energy unless they say so. Against 15 barriers of small molecules on Ru, Rh, Ir and NiAl, derived from measurements (three are those of functionals that match molecular beams, one of them RPBE), the mean absolute error was 0.41 eV (46% of the mean size) in rev-vdW-DF2, 0.50 (55%) in r²SCAN+rVV10, 0.35 (39%) in optB88-vdW and 0.16 (18%) in RPBE. On average rev-vdW-DF2 put the 7 from the gas 0.56 eV (77%) too low, the 5 splittings on the surface 0.29 eV (31%) too low and the 3 recombinations 0.28 eV (22%) too high. In rev-vdW-DF2, 29 differences between them of over 0.2 eV (0.87 on average) were 58% off, and 86% had the right sign. So rev-vdW-DF2 missed our pass mark (0.2 eV and 25%, with differences under 50% off and 85% right in sign). RPBE met it. Trends between faces are barely tested. No measured case had a halogen, a precursor or a large ligand, or was on Mo or a silicide. In all 26 whole reactions that were checked against tabulated enthalpies (of metal halides, carbonyls and RuO₄), all four methods put the way from the gaseous precursor to the film too far uphill, by a mean 1.6 to 1.9 eV a molecule (47% to 57% of the mean size). Their spread doesn't show this error, and how it's shared among the steps is unknown."], "members": [{"member": "Al₃Ti(110)", "note": "TiF3* has a moment in r²SCAN+rVV10 that differs from rev-vdW-DF2's by over 2 μB, so that energy may include the slab's own magnetism. On a rigid slab the saddle has no imaginary mode, so its lowest one is left out of the rates.", "rev-vdW-DF2": 0.63, "r²SCAN+rVV10": 0.69, "optB88-vdW": 0.63, "RPBE": 0.64}, {"member": "γ-TiAl(110)", "note": "TiF3* has a moment, but r²SCAN+rVV10 would make the whole slab a magnet. So that method ran without spin, and its energy includes rev-vdW-DF2's change with spin, of -0.01 eV. TiF3* has a moment in RPBE that differs from rev-vdW-DF2's by over 2 μB, so that energy may include the slab's own magnetism.", "rev-vdW-DF2": 0.46, "r²SCAN+rVV10": 0.46, "optB88-vdW": 0.45, "RPBE": 0.57}], "agreement": {"margin": 0.05, "all methods but RPBE": {"on_each_member's_sign": {"agree": 2, "disagree": 0}, "on_each_pair's_order": {"agree": 1, "disagree": 0}}, "all methods": {"on_each_member's_sign": {"agree": 2, "disagree": 0}, "on_each_pair's_order": {"agree": 1, "disagree": 0}}, "r²SCAN+rVV10 against rev-vdW-DF2": {"on_each_member's_sign": {"agree": 2, "disagree": 0}, "on_each_pair's_order": {"agree": 1, "disagree": 0}, "mean_difference": 0.03, "mean_absolute_difference_as_percent_of_the_mean_size": 5.5, "mean_absolute_difference_in_changes_between_members_as_percent_of_their_mean_size": 35.3}, "optB88-vdW against rev-vdW-DF2": {"on_each_member's_sign": {"agree": 2, "disagree": 0}, "on_each_pair's_order": {"agree": 1, "disagree": 0}, "mean_difference": -0.005, "mean_absolute_difference_as_percent_of_the_mean_size": 0.9, "mean_absolute_difference_in_changes_between_members_as_percent_of_their_mean_size": 5.9}, "RPBE against rev-vdW-DF2": {"on_each_member's_sign": {"agree": 2, "disagree": 0}, "on_each_pair's_order": {"agree": 1, "disagree": 0}, "mean_difference": 0.06, "mean_absolute_difference_as_percent_of_the_mean_size": 11.0, "mean_absolute_difference_in_changes_between_members_as_percent_of_their_mean_size": 58.8}}}]}